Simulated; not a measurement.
{"property": "capture of carriers at a defect's level", "host": "4H-SiC", "formula": "SiC", "space_group": "P6_3mc", "defect": "Mg on a site of Si next to O on a site of C", "symbol": "Mg_Si–O_C", "level": "(0/-1)", "lies_on": "the hexagonal site of C and the quasi-cubic site of Si", "series": ["Capture at the levels of Mg_Si–O_C in 4H-SiC", "Capture at the (0/-1) level of Mg_Si in 4H-SiC, alone and with a neighbouring defect", "Capture at the (0/-1) level of O_C in 4H-SiC, alone and with a neighbouring defect"], "method": "Every value is calculated by DFT, and not measured, in our plane-wave PAW DFT code. Each is under its method's name: the screened hybrid HSE06; DD-r²SCAN, which is r²SCAN with a share of 1/ε∞ = 0.151 of unscreened exact exchange; the middle-range hybrid HISS; or plain r²SCAN, whose gap is too narrow. The cell has 160 sites, on r²SCAN's lattice, with a shifted 2×2×2 k-mesh and smooth cutoffs centred on 510 eV (HSE06 and HISS) and 540 eV (DD-r²SCAN and r²SCAN). Each charge's start came from a search of many sites, shapes and spins in r²SCAN and HSE06, on an earlier build. HSE06 relaxed those starts. To find two states that a downhill path joins, one charge's structure is then given the other charge and relaxed. Each method relaxed both states at those spins, and followed each along the line through the minima, with closed shells kept unpolarised. Lower electronic states were searched for at both minima's structures, and not at the other points. The points take a looser SCF tolerance than the default, which moved a test's energy by under 0.2 meV. Where the carrier leaves its orbital on the defect, the difference of the two curves is extended as a straight line. Levels have Kumagai and Oba's correction (Phys. Rev. B 89, 195205), and count from that method's own band edges. The ions beyond the cell are added, as a second vibration that a point charge displaces, to the relaxation energies, Huang–Rhys factors, light, barriers and cross-sections. Cross-sections follow Alkauskas, Yan and Van de Walle (Phys. Rev. B 90, 075202), on each method's anharmonic curves. All take HSE06's electron–phonon coupling with the bands within 26 meV of the edge, uncorrected for the cell's charge, and a point charge's Sommerfeld factor at HSE06's harmonic mean mass. That analysis is by our own code. There is no spin–orbit coupling, dispersion term, vibrational entropy or narrowing of the gap by vibrations.", "lab_check": {"result": "This kind missed most of the marks that were set before it was compared with measurements. Only its levels passed. The figures are HSE06's, mostly for Si, Ge and GaN, and no gate oxide or silicon nitride was checked.", "levels": "Passed in HSE06 and DD-r²SCAN, and missed in the other two. 55 of 57 were found, and missed by 0.13 eV on average (10% of the gap), and by up to 0.67. DD-r²SCAN's missed by 0.13, HISS's by 0.18 and r²SCAN's by 0.28. Differences within a host missed by 0.14 eV, which is 90% of their mean size, though those over 0.2 eV had the right sign in 93% of pairs. The only three in oxides (Ga₂O₃ and ZnO) were all about 0.4 eV too shallow (34 to 71% of their depth). HSE06's gaps of GaN and AlN are 8% too narrow, and the other hybrids' 5 to 16% too wide. Oxides' gaps may be further off.", "relaxation_energies": "Missed. 20 were too large by 0.17 eV on average (53% of the measured mean), as an offset and not a factor, and the other hybrids' were larger still. In GaN about 0.07 eV of that comes from how the measured ones are defined. Changes within a host were good to 28%, and those over 0.1 eV had the right sign in 96% of pairs. Ten phonon energies were 37% too low, largely as they leave out the ions beyond the cell.", "light": "Missed. All 16 energies were too low, by 0.45 eV on average (17%; DD-r²SCAN's missed by 12% and HISS's by 11%) and by up to 1.3 in ZnO, though changes over 0.2 eV within a host all had the right sign. Ten widths in GaN were within 11% on average, but their order was unreliable.", "cross_sections": "Missed badly. 30 of 44 got a value. The 16 that release under three times their relaxation energy were off by a median factor of 10, and by up to 10⁵. The other 14 were off by a median factor of about 6,000, and by up to 10¹⁰ or more, nearly all too low, as were all 7 at attractive centres.", "barriers": "Missed. The cross-sections' own had a value for only 11, which missed by 0.02 eV on average, or as much as their size. Of the 16 classical barriers on the curves, 8 were under 0.1 eV, and the rest were 0.12 to 2.3 eV. So a high barrier or a small cross-section here doesn't show that the real capture is slow."}, "known_error": "A random sample, of 69 levels of 25 defects, was repeated in HSE06 in a cell about twice as large, at one k-point. In gaps over 2 eV the levels moved by 0.3% of the gap on average, the relaxation energies by 1.5% of their mean and the barriers by 5% of theirs. In narrower gaps those were 1.3%, 7% and 27%, the last mostly in a few cases. Cross-sections typically moved under twofold, but at worst by over 10⁵ (in Ge). By the later, fuller set of those repeats, about one in nine distances between the minima, and one in seven Huang–Rhys factors, moved by 10% or more. Searching 26 crossings in all coordinates changed their barriers by about 20% of their mean, and lowered 5 by over 0.1 eV. In a small cell, VASP's HSE06 repeated 172 sums of the two relaxation energies to 0.3% of their mean in the wider gaps, and to 0.5% in the narrower. In one more it ended in another electronic state, and was 55% higher. A barrier that rests on an extended curve is rough. Searching 61 defects again, with three times the random moves, found a lower state at 7 of their 183 stable charges (4%).", "definitions": "Q is the mass-weighted distance along the straight line from the higher charge's minimum (x = 0) to the lower's (x = 1). A charge's relaxation energy is its energy at the other's structure above its own minimum. Its phonon energy is from the cell's curvature along Q about that minimum, and its Huang–Rhys factor counts the phonons in its relaxation. A barrier on the curves is the least classical energy at which the two states meet, with the carrier at its band's edge. Tunnelling or a crossing off the line can make a real activation energy far lower, and a repulsive centre's field adds to it. Marcus's is (released − λ)²/4λ, for the mean relaxation energy λ, where the two are within twofold. A capture is inverted if it releases more than the final charge's relaxation energy. Light's energies are vertical ones, between the level and that band's edge. They're given where they lie in the gap and both charges keep the carrier on the defect, and don't show that it glows. A width is at half height, for a Gaussian. It takes one vibration along the line for all those in the cell, and so is narrower than they would give wherever soft and stiff ones both take part. A cross-section is for direct capture by many phonons alone, into one final structure, and is the coefficient over √(3kT/m), with the density-of-states mass. It leaves out capture through excited or hydrogen-like states, other vibrations, Auger capture and light, so a real one can be far larger. The carrier is taken to be in its band, though many oxides trap holes by themselves. A host's atom between the sites, with an empty site beside it, has sometimes just swung aside by about 1 Å, with its bonds whole. A small v is a vacancy.", "notes_with_values_in_HSE06_unless_they_name_another_method": ["Some of these results are doubtful; see the notes after them."], "band_gap_eV": {"HSE06": 3.14, "DD-r²SCAN": 3.5, "HISS": 3.68, "r²SCAN": 2.61}, "level_above_valence_band_eV": {"HSE06": 3.05, "DD-r²SCAN": 3.12, "HISS": 3.39, "r²SCAN": 2.57}, "distance_between_the_minima_u½Å": {"HSE06": 2.51, "DD-r²SCAN": 2.67, "HISS": 2.72, "r²SCAN": 2.54}, "longest_move_of_an_atom_Å": {"HSE06": 0.38, "DD-r²SCAN": 0.42, "HISS": 0.42, "r²SCAN": 0.39}, "part_of_each_relaxation_energy_from_ions_beyond_the_cell_eV": 0.09, "states": [{"charge": 0, "net_spin_μB": 0, "structure_in_HSE06": "One Mg lies on a 4-fold site of Si, with 3 C at 2.06 to 2.07 Å and 1 O at 2.14 Å. One O lies on a 4-fold site of C, with 3 Si at 1.90 to 1.91 Å and 1 Mg at 2.14 Å. Those two atoms are 2.14 Å apart.", "relaxation_energy_eV": {"HSE06": 0.8, "DD-r²SCAN": 0.9, "HISS": 0.92, "r²SCAN": 0.83}, "phonon_energy_meV": {"HSE06": 46, "DD-r²SCAN": 46, "HISS": 47, "r²SCAN": 46}, "Huang_Rhys_factor": {"HSE06": 16.0, "DD-r²SCAN": 18.0, "HISS": 18.0, "r²SCAN": 17.0}}, {"charge": -1, "net_spin_μB": 1, "structure_in_HSE06": "One Mg lies on a 4-fold site of Si, with 1 O at 2.05 Å and 3 C at 2.07 to 2.10 Å. One O lies 0.34 Å from a 4-fold site of C, with 2 Si at 1.75 Å and 1 Mg at 2.05 Å. Those two atoms are 2.05 Å apart.", "relaxation_is_a_rough_one_from_an_extended_curve_in": "r²SCAN", "relaxation_energy_eV": {"HSE06": 0.47, "DD-r²SCAN": 0.64, "HISS": 0.67, "r²SCAN": 0.57}, "phonon_energy_meV": {"HSE06": 34, "DD-r²SCAN": 37, "HISS": 37, "r²SCAN": 35}, "Huang_Rhys_factor": {"HSE06": 12.0, "DD-r²SCAN": 16.0, "HISS": 16.0, "r²SCAN": 15.0}}], "electron_capture": {"reaction": "Mg_Si–O_C(0) + e⁻ → Mg_Si–O_C(-1)", "centre": "neutral", "energy_released_eV": {"HSE06": 0.1, "DD-r²SCAN": 0.39, "HISS": 0.29, "r²SCAN": 0.04}, "barrier_rests_on_an_extended_curve_in": "DD-r²SCAN", "barrier_on_the_curves_eV": {"DD-r²SCAN": 0.08}, "Marcus's_barrier_eV": {"HSE06": 0.11, "DD-r²SCAN": 0.05, "HISS": 0.08, "r²SCAN": 0.16}, "absorbed_light_that_frees_the_carrier_eV": {"HSE06": 0.9, "DD-r²SCAN": 1.28, "HISS": 1.21, "r²SCAN": 0.87}, "direct_multiphonon_cross_section_at_300_K_cm²": {"HSE06": 7.3e-18, "DD-r²SCAN": 2.8e-16, "HISS": 2.8e-17, "r²SCAN": 1.5e-18}, "its_range_among_the_hybrids_in_decades": 1.6, "in_HSE06": {"coupling_eV_per_u½Å": 0.018, "coupling_taken_at": "Mg_Si–O_C(-1)", "Sommerfeld_factor_at_300_K": 1.0, "coefficient_at_300_K_cm³_per_s": 1.4e-10, "cross_section_cm²": {"150 K": 2.1e-19, "450 K": 2.9e-17}, "its_activation_energy_near_300_K_eV": 0.1}}, "hole_capture": {"reaction": "Mg_Si–O_C(-1) + h⁺ → Mg_Si–O_C(0)", "centre": "attractive", "energy_released_eV": {"HSE06": 3.05, "DD-r²SCAN": 3.12, "HISS": 3.39, "r²SCAN": 2.57}, "barrier_on_the_curves_eV": {"HSE06": "over 2.5", "DD-r²SCAN": "over 2.5", "HISS": "over 2.5", "r²SCAN": "over 2.5"}, "Marcus's_barrier_eV": {"HSE06": 2.3, "DD-r²SCAN": 1.78, "HISS": 2.13, "r²SCAN": 1.25}, "emitted_light_eV": {"HSE06": 2.25, "DD-r²SCAN": 2.22, "HISS": 2.47, "r²SCAN": 1.74}, "its_width_at_0_K_eV": {"HSE06": 0.39, "DD-r²SCAN": 0.4, "HISS": 0.41, "r²SCAN": 0.39}, "doubts_on_the_cross_section": "In HSE06 the capture releases over three times its relaxation energy, where one vibration gives far too little, and other routes usually take over. The coupling along the line is very weak, as it is where symmetry forbids it, so other vibrations, or a band just past the edge, may carry the capture. An attractive centre often captures much faster through its hydrogen-like states.", "direct_multiphonon_cross_section_at_300_K_cm²": {"HSE06": "under 1e-24", "DD-r²SCAN": "under 1e-24", "HISS": "under 1e-24", "r²SCAN": "under 1e-24"}, "in_HSE06": {"coupling_eV_per_u½Å": 0.0018, "coupling_taken_at": "Mg_Si–O_C(-1)", "Sommerfeld_factor_at_300_K": 13.0}}, "agreement_between_methods": {"the_level_lies": {"in the gap's upper half": "HSE06, DD-r²SCAN, HISS and r²SCAN"}, "the_lower_barrier_on_the_curves_is": {"the electron's": "HSE06, DD-r²SCAN, HISS and r²SCAN"}, "the_electron's_capture_is": {"not inverted": "HSE06, DD-r²SCAN, HISS and r²SCAN"}, "the_hole's_capture_is": {"inverted": "HSE06, DD-r²SCAN, HISS and r²SCAN"}, "range_of_λ_among_the_hybrids_as_percent_of_its_mean": 22}, "atoms_in_HSE06": {"orbital_that_takes_the_carrier": "By Löwdin's projections at x = 0.5 and one k-point, which can make like atoms differ, it has 35% on Si3 (mostly p), and 19% on the half of the atoms that is furthest from the defect.", "bonds_and_near_distances_that_change_most_Å_from_0_to_-1": ["Si3–O1 1.909 → 2.587", "Si2–O1 1.903 → 1.749", "Si1–O1 1.898 → 1.748", "Mg1–O1 2.136 → 2.047", "Si5–C5 1.915 → 1.887", "Si4–C4 1.913 → 1.886"], "columns": "atom | place at x = 0, in Å from the defect's middle | move to x = 1, in Å | moments at x = 0 and 1, in μB | Bader charges likewise", "nearest_atoms": ["Mg1 | 0.00 1.01 0.34 | 0.00 -0.06 -0.02 | 0.00 0.01 | 1.65 1.65", "O1 | 0.00 -1.01 -0.34 | 0.00 -0.04 0.29 | 0.00 0.03 | -1.73 -1.73", "Si1 | -1.60 -1.74 0.38 | 0.06 0.01 0.03 | 0.00 0.01 | 2.90 2.95", "Si2 | 1.60 -1.73 0.38 | -0.06 0.01 0.03 | 0.00 0.01 | 2.90 2.95", "Si3 | 0.00 -0.81 -2.24 | 0.00 0.04 -0.38 | 0.00 0.28 | 2.89 2.42", "C1 | 1.71 1.96 -0.32 | -0.01 -0.01 0.00 | 0.00 0.00 | -2.90 -2.90", "C2 | -1.70 1.96 -0.32 | 0.01 0.00 0.00 | 0.00 0.00 | -2.90 -2.90", "C3 | 0.00 0.98 2.42 | 0.00 0.00 0.00 | 0.00 0.00 | -2.89 -2.88", "C4 | -1.52 -1.66 2.23 | -0.02 -0.02 0.04 | 0.00 0.00 | -2.85 -2.87", "C5 | 1.52 -1.66 2.23 | 0.02 -0.02 0.04 | 0.00 0.00 | -2.85 -2.87", "C6 | 0.00 0.98 -2.72 | 0.00 0.08 -0.05 | 0.00 0.04 | -2.85 -2.92", "Si4 | -3.08 -2.56 2.88 | 0.00 0.00 0.02 | 0.00 0.00 | 2.84 2.85", "Si5 | 3.08 -2.56 2.88 | 0.00 0.00 0.02 | 0.00 0.00 | 2.84 2.85"]}, "curves_in_HSE06": {"columns": "x | Q in u½Å | the cell's energy in eV above its own minimum, of Mg_Si–O_C(0) | of Mg_Si–O_C(-1). Brackets mark a point that the curve leaves out, as one charge's electrons are changing their state there or before it, and a dash one that wasn't obtained.", "points": ["-0.74 | -1.86 | 2.699 | –", "-0.61 | -1.54 | 1.475 | –", "-0.46 | -1.15 | 0.622 | –", "-0.38 | -0.95 | 0.379 | (0.708)", "0.00 | 0.00 | 0.000 | (0.378)", "0.25 | 0.63 | 0.070 | 0.298", "0.50 | 1.26 | 0.223 | 0.167", "0.75 | 1.88 | 0.431 | 0.049", "1.00 | 2.51 | 0.711 | 0.000", "1.44 | 3.61 | 1.464 | 0.203", "1.73 | 4.36 | 2.227 | 0.631", "2.05 | 5.16 | 3.324 | 1.422", "2.38 | 5.98 | 4.752 | 2.613"]}, "host_crystal": {"primitive_cell_Å": ["3.0779 0.0000 0.0000", "-1.5390 2.6655 0.0000", "0.0000 0.0000 10.0772"], "supercell_matrix": [[0, 4, 0], [2, -1, -1], [-5, -2, 0]], "nearest_image_Å": 12.3, "means_over_directions_in_r²SCAN": {"optical_permittivity": 6.64, "static_permittivity": 10.0, "mean_longitudinal_optical_phonon_meV": 121}, "masses_of_one_band_and_valley_in_HSE06": {"electron": {"density_of_states": 0.35, "harmonic_mean": 0.34}, "hole": {"density_of_states": 1.6, "harmonic_mean": 0.68}}}, "notes_on_the_results": {"notes_with_values_in_HSE06_unless_they_name_another_method": ["In HSE06, DD-r²SCAN and HISS the carrier changes its orbital on the defect between the minima. The curves keep to one orbital, so barriers beyond that change are less sure.", "In r²SCAN part of the carrier's orbital lies far from the defect's middle, so its values may depend on the cell's size."]}, "run_times": ["HSE06 relaxation and search for lower electronic states in our DFT code, 3 runs (160 atoms): 24 to 27 s each on one H100.", "HSE06 in our DFT code: both charges' relaxations, the points of both curves, and the searches for lower electronic states (160 atoms): 215 s on one H100.", "HSE06 relaxation of the perfect supercell, and band edges in the primitive cell, in our DFT code (160 atoms): 17 s on one H200.", "HSE06 electron–phonon couplings with the band edges in our DFT code (160 atoms): 168 s on one H100.", "DD-r²SCAN in our DFT code: both charges' relaxations, the points of both curves, and the searches for lower electronic states (160 atoms): 273 s on one H100.", "DD-r²SCAN relaxation of the perfect supercell, and band edges in the primitive cell, in our DFT code (160 atoms): 22 s on one H200.", "HISS in our DFT code: both charges' relaxations, the points of both curves, and the searches for lower electronic states (160 atoms): 243 s on one H100.", "HISS relaxation of the perfect supercell, and band edges in the primitive cell, in our DFT code (160 atoms): 24 s on one H200.", "r²SCAN in our DFT code: both charges' relaxations, the points of both curves, and the searches for lower electronic states (160 atoms): 1,227 s on 32 vCPUs (AMD EPYC 9755).", "r²SCAN relaxation of the perfect supercell, and band edges in the primitive cell, in our DFT code (160 atoms): 27 s on 32 vCPUs (AMD EPYC)."]}